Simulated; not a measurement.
{"formula": "LaMoO4", "space_group": "Cmcm", "property": "band gap and magnetic moments under pressure", "method": {"name": "r²SCAN+U (U = 2.7 eV on Mo), from cells of slightly less and more volume with the shape and atoms relaxed, at 0 K", "program": "dft", "known_error": "In our tests of r²SCAN on nine mostly stiff crystals without moments, the gap's dE/d ln V was on average 1.0 eV from the measured one and its dE/dP 7 meV per GPa, though a soft crystal's error per GPa can be many times that, and those tests say nothing of a magnet's slopes."}, "notes": ["The remaining notes are on the crystal's structure and ground state.", "The gap in r²SCAN+U may be too narrow, but a U on Mo or W can also open a gap in a crystal that is really a metal.", "r²SCAN+U can choose the wrong magnetic order, or give one to a crystal that really has none.", "A U can give moments to a compound with one d electron that really has none, as it does the metal SrVO₃, and VO₂, whose ions really pair."], "caution": "The crystal's structure or ground state is in some doubt; see the notes after the results.", "structure": {"cell": {"a": 3.953, "b": 10.797, "c": 8.573}, "sites": [["La", "4a", 0, 0, 0], ["Mo", "4c", 0, 0.2988, 0.25], ["O", "4c", 0, 0.134, 0.25], ["O", "4c", 0, 0.8479, 0.25], ["O", "8f", 0, 0.3808, 0.0564]], "relaxed_in": "r²SCAN+U (U = 2.7 eV on Mo)", "starting_structure": "a calculated one from the Alexandria database"}, "values": {"gap_slope_with_pressure_meV_per_GPa": -18.1, "gap_slope_with_log_volume_eV": 1.5, "least_direct_gap_slope_with_log_volume_eV": 1.54, "log_moment_slope_with_log_volume": 0.17, "hydrostatic_bulk_modulus_GPa": 82.7}, "ground_state": {"method": "r²SCAN+U", "program": "dft", "energy_above_hull_meV_per_atom": 54, "band_gap_eV": 1.51, "magnetic_order": "antiferromagnetic"}, "notes_on_the_results": {"notes": ["With 2% less and more volume (steps of 0.02 in ln V), and the shape and atoms relaxed, in the same magnetic order, the pressure changes by +1.75 and −1.56 GPa, which is a bulk modulus of 82.7 GPa. Each 1% of volume changes a by 0.23%, b by 0.27% and c by 0.50%.", "The r²SCAN+U gap changes by −29 meV when squeezed and by +31 meV when stretched, so dE/d ln V is 1.50 eV and dE/dP is −18.1 meV per GPa.", "The least direct gap changes by −30 meV when squeezed and by +31 meV when stretched, so its dE/d ln V is 1.54 eV and its dE/dP is −18.6 meV per GPa.", "The integral of the spin density's size, which is 0.18 μB per atom, changes by −0.34% when squeezed and by +0.36% when stretched, so d ln m/d ln V is 0.17.", "The remaining notes are on the crystal's structure and ground state.", "The crystal's relaxation began in space group P2_1/c with 24 atoms in the primitive cell, and ended within 0.03 Å of the higher symmetry of space group Cmcm.", "Another structure of this formula, one from Alexandria in space group C2/c, lies 44 meV per atom below the crystal."]}, "run_times": {"this_property": ["r²SCAN+U relaxation in a fixed cell, 9 runs (24 atoms, 120 k-points, spin-polarised): from 50 s (1 step) to 2.0 min (5 steps) on 16 vCPUs (AMD EPYC), summing to 14 min.", "r²SCAN+U single point with band energies, 3 runs (24 atoms, 120 k-points, spin-polarised): from 40 s to 44 s (both of those: bands at 50 k-points) on 16 vCPUs (AMD EPYC), summing to 2.1 min.", "Together these used 4.3 vCPU-hours."]}}